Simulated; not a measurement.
{"formula": "Ag2ScInSe4", "space_group": "I-4", "property": "relaxed structure and formation energy", "method": {"name": "r²SCAN+rVV10", "program": "dft"}, "notes": ["A learned potential took the relaxation's first steps, and DFT finished it. No distortion of lower symmetry was looked for, except any that an order of spins or orbitals brings, so the crystal may be unstable against one.", "The hull is built from a list of measured and predicted phases of these elements, in the same method. Most of those were relaxed by a learned potential and then loosely by DFT, which in a few left the potential's cell as it was.", "In our tests the cohesive energies of 22 transition metals missed by 0.4 eV per atom on average, and a compound carries its elements' errors in proportion.", "A label such as Ag1 counts that element's sites, in the structure's order.", "Our list of phases has no other structure of this formula, so none was compared.", "r²SCAN+rVV10 puts Cu's and Ag's filled d levels too high, so such a compound's gap is typically 0.6 to 1.1 eV too narrow, and can close."], "structure": {"cell": {"a": 6.064, "c": 11.917}, "sites": [["Ag", "2a", 0, 0, 0], ["Ag", "2c", 0, 0.5, 0.25], ["Sc", "2b", 0, 0, 0.5], ["In", "2d", 0, 0.5, 0.75], ["Se", "8g", 0.241, 0.2488, 0.624]], "relaxed_in": "r²SCAN+rVV10", "before_relaxation": {"source": "a calculated one from the Alexandria database", "space_group": "I-4", "cell": {"a": 6.157, "c": 12.047}, "sites": [["Ag", "2a", 0, 0, 0], ["Ag", "2c", 0, 0.5, 0.25], ["Sc", "2b", 0, 0, 0.5], ["In", "2d", 0, 0.5, 0.75], ["Se", "8g", 0.2403, 0.248, 0.6233]]}}, "values": {"formation_energy_eV_per_atom": -0.793, "energy_above_hull_meV_per_atom": 99, "cohesive_energy_eV_per_atom": 3.79, "band_gap_eV": 1.56, "gap_is_direct": false, "least_direct_gap_eV": 1.63, "density_g_per_cm3": 5.24, "volume_Å3_per_atom": 27.38, "magnetic_order": "none", "dimensions_of_bonding": 3, "is_polar": false, "nearest_neighbours_Å": {"Sc–Se": 2.57, "In–Se": 2.59, "Ag–Se": 2.64}, "neighbours": {"Ag1": "4 Se at 2.64 Å [AgSe₄ tetrahedron]", "Ag2": "4 Se at 2.65 Å [AgSe₄ tetrahedron]", "Sc": "4 Se at 2.57 Å [ScSe₄ tetrahedron]", "In": "4 Se at 2.59 Å [InSe₄ tetrahedron]", "Se": "1 Sc at 2.57 Å, 1 In at 2.59 Å and 2 Ag at 2.64 and 2.65 Å"}, "lowest_mixture_of_other_formulas": [{"formula": "AgInSe2", "space_group": "I-42d", "share_of_atoms": 0.5, "formation_energy_eV_per_atom": -0.499, "structure_is_from": "the Materials Project"}, {"formula": "AgScSe2", "space_group": "P-3m1", "share_of_atoms": 0.5, "formation_energy_eV_per_atom": -1.285, "structure_is_from": "the Materials Project"}], "energy_above_that_mixture_meV_per_atom": 99}, "notes_on_the_results": {"notes": ["Through its 4 Se, each Ag shares corners with 4 Ag (Ag–Se–Ag 107°), 4 Sc and 4 In. Through its 4 Se, Sc shares corners with 8 Ag and 4 In. Through its 4 Se, In shares corners with 8 Ag and 4 Sc.", "The formation energy is relative to fcc Ag, hcp Sc (ferromagnetic in r²SCAN+rVV10, unlike the real metal; the moments lower that metal by about 40 meV per Sc atom), fcc In and trigonal Se.", "No moments survive from a start with parallel spins.", "The band gap is indirect, from a point near k = (0.35, 0.01, 0) to Γ. The least direct gap lies at Γ. Here k is in the reciprocal axes of the conventional cell."], "on_the_method": {"known_error": "On compounds with a large volume per atom in our tests, it missed measured formation enthalpies by 0.06 eV per atom and volumes by 1.7% on average. Its competing phases and elements may have used any of our builds. Put on one zero, their energies agreed within 0.13 meV per atom in nine of ten, but about one magnetic run in fifty ended in another state."}}, "run_times": {"relaxation_and_ground_state": ["The learned potential PET-MAD, first guess at the structure, which DFT may not use (8 atoms): 12 s on 4 vCPUs (Intel Xeon).", "r²SCAN+rVV10 single point, 2 runs (8 atoms): 13 s (200 k-points) and 15 s (4×4×4 k-mesh, spin-polarised) on 4 vCPUs (AMD EPYC).", "r²SCAN+rVV10 relaxation (8 atoms, 4×4×4 k-mesh, 4 steps): 12 s on 4 vCPUs (AMD EPYC).", "r²SCAN+rVV10 single point with band energies, 3 runs (8 atoms, 4×4×4 k-mesh): from 9 s (bands at 13 k-points) to 17 s (bands at 63 k-points) on 4 vCPUs (AMD EPYC), summing to 37 s.", "Together these used 5.9 vCPU-minutes."]}}